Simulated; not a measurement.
{"formula": "ZrTi2Mn9", "space_group": "C2/m", "property": "electric field gradients and quadrupole couplings", "method": {"name": "r²SCAN", "program": "dft", "known_error": "In our tests on 74 crystals, none a known magnet or with a U, 83 quadrupole couplings lay typically 10% from the measured ones, but small ones can be far off, and in four salts with nearly degenerate d orbitals Fe's Mössbauer splittings were mostly 1.6 to 3 times too large."}, "notes": ["The gradients are for atoms at rest. Vzz is the tensor's principal value of largest size. A coupling is the size of eQVzz/h, for the isotope's tabulated quadrupole moment Q (Stone, IAEA, INDC(NDS)-0833, 2021). A site's number counts its element's sites in the structure's order.", "The gradients are those of the magnetic state, whose order, uneven filling of the orbitals or slight distortion can give a site a gradient or an asymmetry that the structure's symmetry forbids. Where it makes a site's atoms differ, the largest is given. An NQR line leaves out the hyperfine field of that order, which would split it.", "The remaining notes are on the crystal's structure and ground state.", "r²SCAN can give a metal moments that are too large, or that the real one lacks, and can choose the wrong order.", "r²SCAN's large moments on Mn made several metals' volumes over 5% too large in our tests."], "caution": "Some of these results are doubtful; see the notes after them.", "structure": {"cell": {"a": 8.692, "b": 5.083, "c": 8.568, "beta": 110.73}, "sites": [["Zr", "2a", 0, 0, 0], ["Ti", "4i", 0.1278, 0, 0.4238], ["Mn", "2d", 0, 0.5, 0.5], ["Mn", "4i", 0.3344, 0, 0.0108], ["Mn", "4i", 0.4079, 0, 0.7338], ["Mn", "8j", 0.173, 0.2469, 0.7413]], "relaxed_in": "r²SCAN", "starting_structure": "a calculated one from the Alexandria database"}, "values": {"sites": {"Zr": {"Vzz_1e21_V_per_m2": -2.17, "asymmetry": 0.2, "isotope": "91Zr", "quadrupole_coupling_size_MHz": 9.22, "highest_NQR_line_MHz": 2.74}, "Ti": {"Vzz_1e21_V_per_m2": -1.23, "asymmetry": 0.31, "isotope": "49Ti", "quadrupole_coupling_size_MHz": 7.36, "highest_NQR_line_MHz": 1.56}, "Mn1": {"Vzz_1e21_V_per_m2": -3.62, "asymmetry": 0.16, "Vzz_axis": "at 28° to its shortest bond (to Mn)", "isotope": "55Mn", "quadrupole_coupling_size_MHz": 28.9, "highest_NQR_line_MHz": 8.62}, "Mn2": {"Vzz_1e21_V_per_m2": -3.41, "asymmetry": 0.18, "Vzz_axis": "at 38° to its shortest bond (to Mn)", "isotope": "55Mn", "quadrupole_coupling_size_MHz": 27.2, "highest_NQR_line_MHz": 8.11}, "Mn3": {"Vzz_1e21_V_per_m2": -2.56, "asymmetry": 0.3, "Vzz_axis": "along a", "isotope": "55Mn", "quadrupole_coupling_size_MHz": 20.4, "highest_NQR_line_MHz": 6.01}, "Mn4": {"Vzz_1e21_V_per_m2": 2.29, "asymmetry": 0.48, "Vzz_axis": "at 68° to its shortest bond (to Mn)", "isotope": "55Mn", "quadrupole_coupling_size_MHz": 18.2, "highest_NQR_line_MHz": 5.26}}}, "ground_state": {"method": "r²SCAN", "program": "dft", "energy_above_hull_meV_per_atom": 68, "magnetic_order": "antiferromagnetic"}, "notes_on_the_results": {"notes": ["By Löwdin's projections, Mn1's d orbitals hold 5.76 electrons, and dxy + dx²−y² − (dxz + dyz)/2 − dz² is −0.08, with z along the axis of Vzz; Mn2's d orbitals hold 5.66 electrons, and dxy + dx²−y² − (dxz + dyz)/2 − dz² is 0.00, with z along the axis of Vzz; Mn3's d orbitals hold 5.71 electrons, and dxy + dx²−y² − (dxz + dyz)/2 − dz² is −0.04, with z along the axis of Vzz. These counts move charge from anions to cations, so they compare only between sites with like neighbours, and to about 0.03 electron. A positive imbalance makes Vzz more positive, but uneven p orbitals, which aren't counted, often outweigh it.", "At Zr and Ti, a coarser mesh of k-points may change the gradient by up to a quarter, or by 0.04 × 10²¹ V/m² where it is small.", "The remaining notes are on the crystal's structure and ground state.", "The crystal's relaxation began in space group R-3m with 12 atoms in the primitive cell, and didn't keep that symmetry."]}, "run_times": {"this_property": ["r²SCAN single point with electric field gradients, 2 runs (24 atoms, spin-polarised): 1.9 min (270 k-points) and 11 min (600 k-points) on 16 vCPUs (AMD EPYC).", "r²SCAN single point (24 atoms, 270 k-points, spin-polarised): 2.0 min on 16 vCPUs (AMD EPYC).", "Together these used 4.0 vCPU-hours."]}}